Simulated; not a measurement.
{"formula": "Sr2FeH6", "space_group": "Fm-3m", "property": "Mössbauer parameters", "of": {"nucleus": "57Fe"}, "method": {"name": "r²SCAN", "program": "dft", "known_error": "In our tests its isomer shifts missed 37 measured ones by 0.07 mm/s on average, and its splittings were typically a quarter off, but far more in FeSi, FeP and FeSe and where d orbitals are nearly degenerate."}, "notes": ["The parameters are for atoms at rest. Velocities are for the γ ray of 14.41 keV.", "The isomer shift is against α-iron, at room temperature, from the density at the nucleus by a straight line that is fitted to the measured shifts of 37 sites.", "The remaining notes are on the crystal's structure and ground state.", "The gap in r²SCAN is typically 20 to 30% too narrow, by our tests."], "values": {"sites": {"Fe": {"isomer_shift_mm_per_s": 0.07, "quadrupole_splitting_mm_per_s": 0}}}, "structure": {"cell": {"a": 7.403}, "sites": [["Sr", "8c", 0.25, 0.25, 0.25], ["Fe", "4a", 0, 0, 0], ["H", "24e", 0.218, 0, 0]], "relaxed_in": "r²SCAN", "starting_structure": "a calculated one from the Materials Project"}, "ground_state": {"method": "r²SCAN", "program": "dft", "energy_above_hull_meV_per_atom": 0, "magnetic_order": "none"}, "notes_on_the_results": {"notes": ["By Löwdin's projections, Fe's d orbitals hold 7.06 electrons. These counts move charge from anions to cations, so they compare only between sites with like neighbours, and to about 0.03 electron."]}, "run_times": {"this_property": ["r²SCAN single point with electric field gradients (9 atoms, 7×7×7 k-mesh): 4 s on 4 vCPUs (AMD EPYC).", "r²SCAN single point (9 atoms, 7×7×7 k-mesh): 4 s on 4 vCPUs (AMD EPYC).", "Together these used 32 vCPU-seconds."]}}